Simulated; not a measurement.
{"formula": "SrCu2(TeO3)2Cl2", "space_group": "P2_1", "property": "magnetic ordering temperature, exchange couplings and magnons", "method": {"name": "r²SCAN+U (U = 3 eV on Cu) fit to collinear orders' energies, with a classical Monte Carlo", "program": "The DFT code and UppASD 6.0.2", "known_error": "Our tests had too few crystals with such spins to give its error."}, "notes": ["The couplings are from the energies of collinear orders, with the relaxed crystal held. 15 runs were made, in cells of up to 52 atoms. The k-meshes have 12 to 24 points.", "Without a U, this fit gave KCuF₃ five times its measured temperature, so with spins on Cu its temperatures may be far too high.", "The Curie–Weiss temperature is much rougher than an ordering temperature, and can have the wrong sign where couplings compete.", "A coupling's neighbours are the number of such pairs that an atom of its first site has, on average.", "With the same couplings, quantum spins S would have mean-field and Curie–Weiss temperatures (S + 1)/S times as large as these classical ones.", "With a U the couplings and magnons may still be too strong. Classical spins order too low, which can hide that in the temperature.", "An element's sites are numbered as they come in the structure.", "The values leave out spin–orbit coupling.", "The remaining notes are on the crystal's structure and ground state.", "In our tests on ten oxides and oxychlorides of divalent Cu, the gap in r²SCAN with a U missed measured ones by 0.4 eV on average, and was from 1.0 too narrow to 0.4 too wide.", "r²SCAN+U can choose the wrong magnetic order, or give one to a crystal that really has none."], "structure": {"cell": {"a": 7.235, "b": 7.301, "c": 8.277, "beta": 96.76}, "sites": [["Sr", "2a", 0.126, 0, 0.0626], ["Cu", "2a", 0.318, 0.9883, 0.585], ["Cu", "2a", 0.3604, 0.5044, 0.0879], ["Te", "2a", 0.1306, 0.639, 0.3845], ["Te", "2a", 0.3532, 0.3652, 0.7678], ["Cl", "2a", 0.1018, 0.7539, 0.7674], ["Cl", "2a", 0.4477, 0.2699, 0.3759], ["O", "2a", 0.1281, 0.1748, 0.6236], ["O", "2a", 0.1417, 0.6235, 0.1581], ["O", "2a", 0.1922, 0.889, 0.386], ["O", "2a", 0.2018, 0.3385, 0.9405], ["O", "2a", 0.46, 0.1266, 0.7573], ["O", "2a", 0.4613, 0.9434, 0.0635]], "relaxed_in": "r²SCAN+U (U = 3 eV on Cu)", "starting_structure": "a calculated one from the Materials Project"}, "values": {"curie_temperature_K": 15, "mean_field_temperature_K": 45, "curie_weiss_temperature_K": -50, "model_keeps_the_order": true, "magnon_bandwidth_meV": 22, "mean_spins_with_what_they_induce_μB": {"Cu1": 1.0, "Cu2": 1.0}, "chief_couplings": [{"pair": "Cu1–Cu2", "distance_Å": 3.36, "neighbours": 1, "spins": "opposed", "J_meV": -7.98}, {"pair": "Cu1–Cu2", "distance_Å": 5.44, "neighbours": 1, "spins": "opposed", "J_meV": -0.17}, {"pair": "Cu1–Cu2", "distance_Å": 5.46, "neighbours": 1, "spins": "opposed", "J_meV": -0.83}, {"pair": "Cu1–Cu2", "distance_Å": 5.6, "neighbours": 1, "spins": "opposed", "J_meV": -2.62}, {"pair": "Cu1–Cu2", "distance_Å": 5.88, "neighbours": 1, "spins": "opposed", "J_meV": -0.61}, {"pair": "Cu2–Cu2", "distance_Å": 4.5, "neighbours": 2, "spins": "parallel", "J_meV": -0.32}, {"pair": "Cu1–Cu1", "distance_Å": 4.81, "neighbours": 2, "spins": "parallel", "J_meV": -0.33}]}, "ground_state": {"method": "r²SCAN+U", "program": "dft", "energy_above_hull_meV_per_atom": 0, "magnetic_order": "ferrimagnetic"}, "notes_on_the_results": {"notes": ["They are fitted to E = −Σ J e·e over pairs of unit vectors, so a positive J favours parallel spins. There are 8 couplings, out to 5.9 Å, which take in those of longer bonds. Of the couplings, 1 is too small to tell from none, and taken as none. The fit misses the energies by 0.04 meV per spin, where those energies span 12 meV per spin.", "All of one atom's couplings add up to: Cu1 +11.6, Cu2 +11.6 meV. In such a sum each counts as positive where it favours this order. In the model, parallel spins lie 12 meV per spin above this order, with the structure held.", "In the model this order is stable against every small turn, so no spiral, canting or other order lies lower.", "The magnons are from linear spin-wave theory without anisotropy, and long waves travel at 6.4 km/s.", "The remaining notes are on the crystal's structure and ground state.", "Its opposed Cu moments are equal, as in an antiferromagnet, and it counts as ferrimagnetic only because no symmetry relates their sites."]}, "run_times": {"this_property": ["r²SCAN+U single point, 15 runs (spin-polarised): from 22 s (26 atoms, 24 k-points) to 55 s (52 atoms, 12 k-points) on 16 vCPUs (AMD EPYC), summing to 9.8 min.", "UppASD, classical Heisenberg Monte Carlo temperature scan with the model's ground state and spin waves (4 spins and 14 couplings per cell, supercells of some thousands of spins): 26 s on 16 vCPUs (AMD EPYC).", "Together these used 2.7 vCPU-hours."]}}